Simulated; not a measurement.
{"formula": "ZrCo5Si3", "space_group": "P6_3/m", "property": "Bader charges", "method": {"name": "r²SCAN, with Bader's analysis of the density", "program": "our DFT code", "known_error": "In our tests on over 100 crystals, our DFT code's and VASP's mean charges of an element differed by 0.01 e in the median, and by about 0.3 e at most, in perchlorates, where our DFT code's match a calculation with all the electrons."}, "notes": ["Sites are numbered by element in the order of the structure's list, and are given only where an element's atoms differ by 0.05 e or more.", "A Bader charge is not an oxidation state: in a salt it's usually smaller, and in an alloy it also counts how the atoms share the space.", "Our own script averages the atoms' charges, and gives any maximum of the density on a bond between two like atoms of a non-metal or metalloid to those atoms.", "Electrons between the atoms, as in an electride, count as an atom's unless the density has a maximum there.", "The remaining notes are on the crystal's structure and ground state.", "r²SCAN puts the magnetic metals Cr, Fe and Co too low in energy beside many of their compounds, so one that has been made can seem unstable, most of all where that element is among its competing phases.", "r²SCAN can give a metal moments that are too large, or that the real one lacks, and can choose the wrong order."], "caution": "The crystal's structure or ground state is in some doubt; see the notes after the results.", "values": {"mean_charges_e": {"Zr": 1.75, "Co": -0.47, "Si": 0.2}, "charges_of_unlike_sites_e": {"Co1": -0.06, "Co2": -0.73, "Co3": -0.41, "Co4": -0.57, "Co5": -0.58, "Si1": 0.26, "Si2": 0.21, "Si3": 0.14}, "mean_basin_volumes_Å3": {"Zr": 13.0, "Co": 12.1, "Si": 11.5}}, "structure": {"cell": {"a": 14.408, "c": 3.609}, "sites": [["Zr", "6h", 0.1001, 0.3938, 0.25], ["Co", "6h", 0.0272, 0.127, 0.25], ["Co", "6h", 0.0498, 0.7798, 0.25], ["Co", "6h", 0.2238, 0.6518, 0.25], ["Co", "6h", 0.4152, 0.1495, 0.25], ["Co", "6h", 0.5341, 0.0741, 0.25], ["Si", "6h", 0.0593, 0.6298, 0.25], ["Si", "6h", 0.2517, 0.1346, 0.25], ["Si", "6h", 0.5553, 0.318, 0.25]], "relaxed_in": "r²SCAN", "starting_structure": "a calculated one from the Materials Project"}, "ground_state": {"method": "r²SCAN", "program": "our DFT code", "energy_above_hull_meV_per_atom": 9, "magnetic_order": "ferromagnetic", "kind_of_order_is_decided_in_this_method": false}, "notes_on_the_results": {"notes": ["The remaining notes are on the crystal's structure and ground state.", "The magnetic order is undecided, since the lowest states are too close to rank with confidence."]}, "run_times": {"this_property": ["Our DFT code, r²SCAN single point with Bader charges (54 atoms, 224 k-points, spin-polarised): 7.9 min on 16 vCPUs (AMD EPYC)."]}}